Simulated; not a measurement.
{"material": "amorphous Hf₆₃Zr₂₇Y₁₀ oxide", "nominal_atomic_percent": {"Hf": 21.36, "O": 66.1, "Y": 3.39, "Zr": 9.15}, "how_its_cells_were_made": "The learned potential PET-MAD-S 1.6 cooled 6 melts of about 101 atoms (starting temperature 4300 to 4500 K) at 95 to 99 K/ps, with its pressure corrected to DFT's, to 45% of their starting temperature, and then to 300 K in a few ps. VASP, in r²SCAN+rVV10 without spin, then relaxed each glass's atoms and volume at 0 K. Springs kept the hot anions from pairing. So fast a quench leaves more disorder than a real glass has, and the composition may really crystallise or unmix.", "cell": "Number 6 of 6. One cell's values scatter about the glass's.", "atoms_in_the_cell": {"Hf": 22, "O": 67, "Y": 2, "Zr": 10}, "structure": {"method": "A learned potential's quench, last relaxed in r²SCAN+rVV10 by our DFT code.", "cubic_cell_side_angstrom": 10.79, "positions_angstrom": {"Hf": [[8.29, 7.81, 3.1], [7.61, 6.73, 7.02], [2.55, 3.06, 5.46], [10.23, 10.11, 0.29], [2.91, 10.26, 0.15], [9.18, 9.63, 5.59], [1.81, 5.76, 3.07], [10.01, 5.34, 5.1], [0.93, 9.55, 8.47], [6.22, 3.51, 2.7], [8.21, 7.33, 10.65], [0.95, 9.25, 2.9], [5.05, 5.79, 5.07], [7.15, 0.77, 4.21], [5.13, 2.51, 9.89], [10.79, 1.91, 3.44], [1.83, 10.66, 5.63], [5.05, 6.93, 1.58], [2.39, 7.39, 5.96], [5.38, 9.11, 4.56], [8.11, 2.41, 0.49], [9.72, 4.9, 1.44]], "O": [[0.56, 3.05, 9.9], [8.11, 0.42, 6.37], [6.0, 7.52, 5.52], [4.38, 3.89, 5.39], [9.07, 0.75, 10.63], [3.49, 6.8, 4.13], [4.57, 8.77, 0.62], [8.33, 8.62, 6.99], [10.7, 0.03, 2.07], [3.66, 9.27, 5.89], [2.8, 9.8, 2.14], [5.97, 6.99, 8.1], [1.49, 0.5, 3.76], [10.51, 2.83, 1.72], [4.5, 0.73, 0.1], [3.51, 9.53, 9.04], [1.61, 8.82, 4.69], [5.02, 1.7, 7.88], [6.18, 8.12, 2.76], [1.17, 7.44, 2.12], [6.84, 1.33, 9.99], [8.35, 6.3, 8.95], [3.4, 1.28, 5.15], [2.43, 3.45, 7.43], [2.33, 1.35, 1.34], [5.73, 10.77, 5.6], [10.11, 1.0, 8.01], [8.17, 3.74, 2.17], [5.63, 5.38, 3.09], [7.81, 2.89, 7.36], [1.73, 3.53, 3.64], [8.25, 6.35, 1.69], [6.62, 5.07, 6.18], [9.94, 8.74, 3.89], [6.66, 2.64, 4.62], [1.21, 0.31, 9.93], [8.45, 6.6, 4.73], [6.21, 6.71, 0.06], [1.34, 5.51, 9.16], [3.55, 6.69, 9.75], [4.43, 2.62, 2.65], [2.25, 0.35, 7.56], [7.29, 1.27, 2.19], [10.49, 3.52, 7.51], [6.16, 3.34, 0.62], [10.22, 6.36, 10.73], [9.0, 8.78, 1.28], [0.85, 1.8, 5.82], [8.99, 3.99, 10.39], [9.86, 9.24, 9.23], [9.8, 3.39, 4.74], [1.13, 4.94, 1.22], [5.27, 10.67, 3.09], [1.32, 8.73, 10.6], [3.3, 3.45, 10.18], [5.21, 4.1, 8.49], [0.15, 9.89, 6.51], [7.13, 9.04, 10.22], [5.93, 9.76, 8.2], [7.52, 9.49, 4.24], [3.69, 6.07, 6.75], [1.21, 5.89, 5.19], [1.58, 7.9, 7.65], [10.48, 5.63, 3.16], [9.59, 5.87, 6.98], [9.29, 0.89, 4.36], [3.23, 6.09, 1.53]], "Y": [[6.23, 10.42, 0.95], [8.02, 10.56, 8.61]], "Zr": [[3.38, 5.05, 8.54], [10.08, 5.03, 8.87], [9.37, 2.12, 6.4], [1.7, 6.71, 0.05], [4.45, 10.65, 7.36], [3.5, 0.95, 2.97], [5.19, 8.16, 9.39], [1.7, 3.07, 0.64], [6.01, 3.21, 6.72], [1.0, 2.04, 8.27]]}}, "density": {"method": "The volume that VASP's r²SCAN+rVV10 gave after the learned potential's quench.", "known_error": "It was 4% from the measured density (root mean square) in 45 oxide glasses and dense films.", "g_per_cm3": 8.05}, "thermal_conductivity": {"method": "Calculated by the harmonic theory of Allen and Feldman, in r²SCAN+rVV10 without spin, by our plane-wave PAW DFT code. That relaxed the cell's atoms again at its volume, to 0.003 eV/Å, and found its force constants by perturbation theory, at 500 eV and Γ. They were interpolated to 4×4×4 wavevectors, with the long-ranged forces of the Born charges. A mode's diffusivity sums its couplings to the others by the heat flux, and we gave that sum's delta function a Gaussian's standard deviation of 1.1 meV, which is four spacings of the lower half of the modes. The modes have Bose–Einstein statistics, and the structure is frozen at every temperature. Anharmonicity, the long free paths of sound waves, any electrons' heat and a film's interfaces are left out.", "known_error": "It usually reads low, and it failed its check on films. For about 55 bulk oxide glasses at room temperature, it gave a median 0.8 of the measured value, and 0.65 to 1.1 for eight in ten. About a quarter of those were measured as diffusivities, which we multiplied by our own heat capacities. For 19 oxide and nitride films the median was 0.8 too, but that range was 0.5 to 1.6, and it predicted the changes between one laboratory's films no better than assuming none. In–Zn and In–Ga–Zn oxides read 0.45 to 0.75, and no oxide of Hf or Zr could be checked. Other temperatures are nearly unchecked, and the cold values can be much lower still, as Si₃N₄'s was at 100 K.", "at_300_k_w_per_m_k": 0.882, "along_x_y_and_z_at_300_k_w_per_m_k": [0.889, 0.828, 0.93], "by_temperature_w_per_m_k": {"100 K": 0.431, "150 K": 0.599, "200 K": 0.726, "250 K": 0.817, "300 K": 0.882, "400 K": 0.964, "500 K": 1.01, "600 K": 1.04}}, "dielectric_response": {"method": "Perturbation theory in r²SCAN+rVV10 by our DFT code, on a shifted 2×2×2 mesh, with the ions' part from the harmonic modes at Γ. One soft mode can dominate that part in a cell.", "known_error": "These weren't themselves checked against measurements. In 356 oxide cells both constants were a median 2% above those of a method in VASP, whose static constant erred by about 25% against measured oxides. That one was 1.6 to 1.8 times too high for five of nine films with much La or Zr, and only 0.4 to 0.6 of the four highest measured constants, those of Nb₂O₅, SrTa₂O₆, LaLuO₃ and a bismuth borate.", "electronic_dielectric_constant": 4.5, "static_dielectric_constant": 21.6, "mean_born_charges_e": {"Hf": 5.04, "O": -2.54, "Y": 3.91, "Zr": 5.14}}, "run_times": ["r²SCAN+rVV10 relaxation, perturbation theory with a field and Allen–Feldman sums in our DFT code (101 atoms): 758 s on 16 vCPUs (AMD EPYC)."]}